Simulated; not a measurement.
{"material": "amorphous Si₈₅Ba₁₅ oxynitride with 52% N", "nominal_atomic_percent": {"Ba": 6.08, "N": 30.93, "O": 28.55, "Si": 34.44}, "how_its_cells_were_made": "The learned potential PET-MAD-S 1.6 cooled 6 melts of about 99 atoms (starting temperature 3700 to 4000 K) at 81 to 88 K/ps, with its pressure corrected to DFT's, to 45% of their starting temperature, and then to 300 K in a few ps. VASP, in r²SCAN+rVV10 without spin, then relaxed each glass's atoms and volume at 0 K. Springs kept the hot anions from pairing. So fast a quench leaves more disorder than a real glass has, and the composition may really crystallise or unmix.", "cells": 6, "density": {"method": "The volume that VASP's r²SCAN+rVV10 gave after the learned potential's quench.", "known_error": "It was 4% from the measured density (root mean square) in 45 oxide glasses and dense films.", "g_per_cm3": 3.18}, "thermal_conductivity": {"method": "Calculated by the harmonic theory of Allen and Feldman, in r²SCAN+rVV10 without spin, by our plane-wave PAW DFT code. That relaxed each cell's atoms again at its volume, to 0.003 eV/Å, and found its force constants by perturbation theory, at 500 eV and Γ. They were interpolated to 4×4×4 wavevectors, with the long-ranged forces of the Born charges. A mode's diffusivity sums its couplings to the others by the heat flux, and we gave that sum's delta function a Gaussian's standard deviation of 1.5 to 1.6 meV, which is four spacings of the lower half of the modes. The modes have Bose–Einstein statistics, and the structure is frozen at every temperature. Anharmonicity, the long free paths of sound waves, any electrons' heat and a film's interfaces are left out.", "known_error": "It usually reads low, and it failed its check on films. For about 55 bulk oxide glasses at room temperature, it gave a median 0.8 of the measured value, and 0.65 to 1.1 for eight in ten. About a quarter of those were measured as diffusivities, which we multiplied by our own heat capacities. For 19 oxide and nitride films the median was 0.8 too, but that range was 0.5 to 1.6, and it predicted the changes between one laboratory's films no better than assuming none. In–Zn and In–Ga–Zn oxides read 0.45 to 0.75, and no oxide of Hf or Zr could be checked. Other temperatures are nearly unchecked, and the cold values can be much lower still, as Si₃N₄'s was at 100 K.", "numerical_tests": "In tests on three to fourteen oxide cells each, other k-points, a higher cutoff or HSE06 moved the value at 300 K by under 2%. Twice the atoms moved Al₂O₃'s by 2%, and SiO₂'s by −1 ± 8%. VASP's force constants, with our own sum, agreed within 3% in two cells.", "cautions": ["Some of these results are doubtful; see the notes after them."], "at_300_k_w_per_m_k": 0.812, "its_standard_error_over_the_cells": 0.02, "by_cell_at_300_k_w_per_m_k": {"1": 0.77, "2": 0.799, "3": 0.79, "4": 0.803, "5": 0.796, "6": 0.915}, "thermal_diffusivity_at_300_k_mm2_per_s": 0.457, "by_temperature_w_per_m_k": {"100 K": 0.344, "150 K": 0.514, "200 K": 0.642, "250 K": 0.739, "300 K": 0.812, "400 K": 0.913, "500 K": 0.976, "600 K": 1.02}, "notes_on_the_results": {"cautions": ["In cell 2, some interpolated modes away from Γ are imaginary, and are left out."]}}, "minimum_thermal_conductivity": {"method": "Cahill and Pohl's formula, for comparison, with the speeds of sound from Voigt's averages of VASP's r²SCAN+rVV10 elastic constants. For those a learned potential proposed how the ions follow a strain.", "known_error": "For about 75 oxides and nitrides, the value at 300 K was a median 1.0 times the measured one, and 0.7 to 1.6 for eight in ten. Such cells' Young's moduli average about a fifth under the measured ones, so the speeds are probably a tenth low.", "longitudinal_and_transverse_speeds_km_per_s": [6.52, 3.7], "at_300_k_w_per_m_k": 1.1, "at_high_temperature_w_per_m_k": 1.3}, "thermodynamics": {"method": "Our harmonic sums over the same r²SCAN+rVV10 modes of our DFT code, at constant volume.", "known_error": "They weren't checked against measurements. They leave out anharmonicity, expansion, the glass transition and the configurational entropy.", "heat_capacity_j_per_g_k": {"100 K": 0.193, "150 K": 0.304, "200 K": 0.402, "250 K": 0.486, "300 K": 0.557, "400 K": 0.664, "500 K": 0.735, "600 K": 0.783}, "vibrational_entropy_at_300_k_j_per_k_and_mole_of_atoms": 14.2, "zero_point_energy_mev_per_atom": 101.0}, "vibrations": {"method": "Our sums over the same harmonic r²SCAN+rVV10 modes and Allen–Feldman diffusivities of our DFT code, with the cells pooled. A participation ratio is 1 where all atoms share a mode's energy equally.", "known_error": "They weren't checked against measurements. In four cells of various glasses, VASP's wavenumbers agreed within about 5 cm⁻¹ (root mean square). So small a cell describes the lowest band poorly, and overstates a localised mode's participation ratio.", "columns": ["per cent of the modes", "their mean diffusivity in mm²/s", "per cent of the conductivity at 300 K", "their mean participation ratio at Γ", "per cent of the infrared intensity at Γ, by the Born charges of every cell"], "by_wavenumber_per_cm": {"0 to 100": [6.7, 0.52, 12.6, 0.08, 0.7], "100 to 200": [10.5, 0.633, 23.1, 0.39, 1.1], "200 to 300": [11.2, 0.561, 20.4, 0.44, 1.4], "300 to 400": [12.6, 0.496, 18.0, 0.48, 3.6], "400 to 500": [11.5, 0.405, 11.7, 0.45, 6.4], "500 to 600": [6.7, 0.323, 4.6, 0.36, 4.3], "600 to 700": [7.2, 0.275, 3.4, 0.32, 6.5], "700 to 800": [8.1, 0.224, 2.5, 0.3, 11.3], "800 to 900": [6.9, 0.187, 1.4, 0.22, 16.9], "900 to 1000": [6.9, 0.194, 1.1, 0.17, 23.7], "1000 to 1100": [6.0, 0.235, 0.9, 0.17, 13.5], "1100 to 1200": [4.2, 0.215, 0.4, 0.11, 8.4], "1200 to 1300": [1.4, 0.084, 0.0, 0.04, 1.8], "1300 to 1400": [0.1, 0.012, 0.0, 0.02, 0.1], "1400 to 1500": [0.1, 0.027, 0.0, 0.02, 0.3]}}, "dielectric_response": {"method": "Perturbation theory in r²SCAN+rVV10 by our DFT code, on a shifted 2×2×2 mesh, with the ions' part from the harmonic modes at Γ. One soft mode can dominate that part in a cell, so these are medians over every cell.", "known_error": "These weren't themselves checked against measurements. In 356 oxide cells both constants were a median 2% above those of a method in VASP, whose static constant erred by about 25% against measured oxides. That one was 1.6 to 1.8 times too high for five of nine films with much La or Zr, and only 0.4 to 0.6 of the four highest measured constants, those of Nb₂O₅, SrTa₂O₆, LaLuO₃ and a bismuth borate.", "electronic_dielectric_constant": 3.09, "static_dielectric_constant": 8.08, "mean_born_charges_e": {"Ba": 2.67, "N": -2.21, "O": -1.9, "Si": 3.08}}, "run_times": ["r²SCAN+rVV10 relaxation, perturbation theory with a field and Allen–Feldman sums in our DFT code, 6 runs (96 to 104 atoms): 401 to 484 s each on 16 vCPUs (AMD EPYC)."]}